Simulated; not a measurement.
{"title": "The residual resistivity of Mo (bcc) with C between the sites, 3.0 for each 100 of all its sites", "composition, at.%": {"Mo": 97.1, "C": 2.9}, "the perfect crystal": "Mo (bcc), Im-3m (229)", "series": ["The residual resistivity of Mo (bcc) with C between the sites", "The residual resistivity of Mo (bcc) with defects, about 3 for each 100 of all the crystal's sites", "The residual resistivity of conductors with C between the sites, about 3 for each 100 of all the crystal's sites"], "method": "The Kubo–Greenwood formula, summed by our own script on the levels and velocities of plane-wave PAW DFT in VASP 6.6.1, in r²SCAN, PBEsol and LDA, all on structures that PBEsol relaxed at 520 eV on 2×2×2 k-points. Each method has one self-consistent run on each cell, on 8 other inequivalent k-points, at 400 eV, with a Gaussian smearing of 0.1 eV and the PBE PAW datasets C and Mo. The runs have no spin, and no moments were tried. A periodic cell conducts perfectly by itself, so each one's conductivity, as a mean over directions, was summed with an added scattering rate η of 0.1 to 0.5 eV (a Lorentzian's half width), and fitted to 1/(ρ + aη) + cη. The result is the cells' mean ρ, and the extrapolation is our own. The atoms are at rest, so it leaves out phonons, as well as grain boundaries, surfaces, spin–orbit coupling and localisation beyond the cell.", "structures found by": "Three supercells of different shapes each had 200 Mo sites. In each, 6 C atoms were put at random, but at least 2.45 Å apart, on images of one place. That place is the lowest that the learned potential PET-MAD found for a lone one, by relaxing it from 3 holes and points between neighbours. Each cell was shaken and relaxed on PET-MAD, and PBEsol then relaxed its atoms and its cell. The disorder is frozen in, and wasn't annealed. We didn't calculate whether the crystal would hold so much, or would hold it in this form, so a real film may instead have other defects, clusters or a second phase.", "our tests": "We compared about 680 of our results with about 3 defects for each 100 sites, in PBEsol, with the dilute limit by another method and program, which they needn't match exactly. In hosts with ample carriers, about 530 defects with no spin gave a median of 0.99 times that limit, with four fifths between 0.78 and 1.22 times, and all between 0.3 and 2.5. Another 70 weak scatterers, whose limit is under 5 µΩ·cm, gave 0.8 to 2.3 times, and 34 that were run with spin 0.2 to 1.9. In semimetals and other hosts with few carriers, 46 gave 0.1 to 3.3 times. That leaves out the cases that we call unresolved and ten whose guests lay in another place, and no larger amount was compared. The functionals share these errors, so their spread is no bound on them.", "lab check": "This method narrowly passed its lab check on crystals. r²SCAN (or PBEsol, for three with moments) was off by a factor of 1.32 on average, where our limit for passing is 1.35, against the measured residual resistivities of 21 crystals with 2 to 26% of vacancies or solutes. It gave 0.6 to 1.3 times the measured value, but 3.5 times for one nitride whose perfect crystal is unstable. It put in the right order all ten pairs that differ only in amount, and whose measured values differ by over 20%. None had interstitials or exchanged atoms, and none was of NiAl, TiN, Ru, Mo, Rh or Ir.", "results": {"r²SCAN": {"the residual resistivity, in µΩ·cm": 18.6, "the same from each cell alone, µΩ·cm": [18.8, 17.8, 19.1], "the same from η of 0.2 to 0.6 eV, µΩ·cm": 19.4, "the same for the perfect crystal, which should give zero, µΩ·cm": 0.1, "states at the Fermi level, per eV and atom": 0.58, "the perfect crystal's states there": 0.52}, "PBEsol": {"the residual resistivity, in µΩ·cm": 17.5, "the same from each cell alone, µΩ·cm": [17.2, 17.0, 18.3], "the same from η of 0.2 to 0.6 eV, µΩ·cm": 18.4, "the same for the perfect crystal, which should give zero, µΩ·cm": 0.1, "states at the Fermi level, per eV and atom": 0.63, "the perfect crystal's states there": 0.57}, "LDA": {"the residual resistivity, in µΩ·cm": 17.3, "the same from each cell alone, µΩ·cm": [17.0, 16.9, 18.1], "the same from η of 0.2 to 0.6 eV, µΩ·cm": 18.2, "the same for the perfect crystal, which should give zero, µΩ·cm": 0.1, "states at the Fermi level, per eV and atom": 0.64, "the perfect crystal's states there": 0.57}}, "the methods' range, as % of their mean": 7, "the resistivity over the number of defects for each 100 of all the sites, µΩ·cm": {"r²SCAN": 6.2, "PBEsol": 5.8, "LDA": 5.8}, "each element's rough share of the states at the Fermi level within the atoms' spheres, in r²SCAN, %": {"Mo": 100, "C": 0}, "the relaxed cells, in PBEsol": {"density, g/cm³": 10.3, "the perfect crystal's density, g/cm³": 10.5, "swelling over the perfect crystal with as many sites, % by volume (unsure by 0.5 points or more)": 1.6, "a guest's mean number of host atoms within 1.25 times its distance from the second nearest": {"Mo": 6.0}, "the largest principal strain of any cell against the perfect crystal, at equal volumes, % (unsure by up to 2 points)": 0.6, "rms move of the atoms from their sites, Å": 0.12, "shortest and typical distance from an atom of the first element to the nearest of the second, Å": {"C–C": [2.85, 4.76], "C–Mo": [1.95, 1.97], "Mo–Mo": [2.44, 2.67]}}, "the first cell": {"vectors, Å": [[-3.152, -6.261, -12.553], [3.155, -12.511, 6.27], [-14.172, -1.558, 4.701]], "atoms, Å": [["C", -9.46, -10.93, 6.32], ["C", -11.03, -12.46, -6.33], ["C", -3.15, -15.64, -1.58], ["C", -11.01, -10.94, -0.01], ["C", -1.53, -15.65, -6.31], ["C", -3.19, -10.95, 4.69], ["Mo", -9.41, -18.77, -3.14], ["Mo", -7.93, -17.22, -4.71], ["Mo", -3.23, -9.43, 6.2], ["Mo", -6.29, -18.77, -3.16], ["Mo", -4.77, -17.26, -4.73], ["Mo", -3.5, -15.57, -6.35], ["Mo", -1.56, -14.11, -7.82], ["Mo", -1.5, -17.19, -4.81], ["Mo", -14.26, -14.04, -4.66], ["Mo", -13.01, -12.39, -6.3], ["Mo", -13.74, -17.18, -1.6], ["Mo", -12.53, -15.56, -3.18], ["Mo", -10.98, -13.96, -4.74], ["Mo", -9.06, -12.48, -6.3], ["Mo", -7.82, -10.9, -7.9], ["Mo", -6.29, -9.36, -9.42], ["Mo", -4.72, -7.81, -10.98], ["Mo", -12.51, -18.78, 0.01], ["Mo", -10.88, -17.18, -1.6], ["Mo", -9.4, -15.63, -3.14], ["Mo", -7.81, -14.09, -4.69], ["Mo", -6.21, -12.5, -6.3], ["Mo", -4.72, -10.92, -7.86], ["Mo", -3.18, -9.36, -9.41], ["Mo", -7.8, -17.2, -1.58], ["Mo", -6.29, -15.65, -3.18], ["Mo", -4.76, -14.0, -4.72], ["Mo", -3.13, -12.48, -6.29], ["Mo", -1.61, -10.95, -7.83], ["Mo", -4.67, -17.16, -1.57], ["Mo", -3.12, -15.64, -3.53], ["Mo", -1.5, -14.08, -4.79], ["Mo", 0.06, -15.64, -3.16], ["Mo", -15.77, -9.36, -6.28], ["Mo", -14.14, -7.8, -7.85], ["Mo", -14.25, -10.87, -4.7], ["Mo", -12.61, -9.34, -6.3], ["Mo", -11.0, -7.82, -7.86], ["Mo", -14.12, -14.05, -1.57], ["Mo", -12.66, -12.49, -3.2], ["Mo", -11.01, -10.94, -4.86], ["Mo", -9.4, -9.36, -6.3], ["Mo", -7.86, -7.78, -7.85], ["Mo", -6.29, -6.25, -9.43], ["Mo", -12.51, -15.57, 0.01], ["Mo", -10.97, -14.05, -1.62], ["Mo", -9.36, -12.51, -3.19], ["Mo", -7.8, -10.9, -4.7], ["Mo", -6.26, -9.36, -6.28], ["Mo", -4.73, -7.78, -7.84], ["Mo", -3.14, -6.25, -9.41], ["Mo", -10.99, -17.19, 1.55], ["Mo", -9.4, -15.61, -0.01], ["Mo", -7.82, -14.07, -1.57], ["Mo", -6.26, -12.5, -3.14], ["Mo", -4.69, -10.93, -4.7], ["Mo", -3.13, -9.38, -6.27], ["Mo", -1.6, -7.8, -7.83], ["Mo", -7.86, -17.21, 1.56], ["Mo", -6.29, -15.64, 0.01], ["Mo", -4.67, -14.11, -1.56], ["Mo", -3.12, -12.51, -3.15], ["Mo", -1.54, -10.96, -4.71], ["Mo", -3.15, -15.64, 0.38], ["Mo", -1.6, -14.12, -1.59], ["Mo", 0.02, -12.52, -3.14], ["Mo", 0.0, -15.66, 0.02], ["Mo", -14.17, -7.79, -4.71], ["Mo", -12.56, -6.24, -6.28], ["Mo", -14.18, -10.94, -1.59], ["Mo", -12.63, -9.33, -3.19], ["Mo", -11.01, -7.82, -4.74], ["Mo", -9.43, -6.25, -6.29], ["Mo", -12.55, -12.46, -0.01], ["Mo", -11.01, -10.95, -1.98], ["Mo", -9.4, -9.34, -3.2], ["Mo", -7.85, -7.8, -4.71], ["Mo", -6.29, -6.26, -6.25], ["Mo", -4.76, -4.65, -7.87], ["Mo", -12.62, -15.66, 3.13], ["Mo", -11.01, -14.08, 1.58], ["Mo", -9.48, -12.47, -0.01], ["Mo", -7.85, -10.94, -1.59], ["Mo", -6.27, -9.37, -3.14], ["Mo", -4.71, -7.82, -4.7], ["Mo", -3.15, -6.26, -6.27], ["Mo", -9.45, -15.68, 3.13], ["Mo", -7.88, -14.09, 1.55], ["Mo", -6.32, -12.51, -0.01], ["Mo", -4.72, -10.97, -1.56], ["Mo", -3.13, -9.4, -3.13], ["Mo", -1.55, -7.84, -4.7], ["Mo", -6.3, -15.67, 3.15], ["Mo", -4.76, -14.06, 1.61], ["Mo", -3.16, -12.51, 0.04], ["Mo", -1.59, -10.98, -1.57], ["Mo", 0.0, -9.4, -3.11], ["Mo", -1.55, -14.07, 1.61], ["Mo", -0.02, -12.54, -0.01], ["Mo", 1.58, -14.13, 1.56], ["Mo", -15.77, -6.26, -3.14], ["Mo", -14.18, -7.82, -1.58], ["Mo", -12.6, -6.26, -3.15], ["Mo", -12.56, -9.43, -0.01], ["Mo", -11.02, -7.83, -1.61], ["Mo", -9.45, -6.27, -3.14], ["Mo", -7.9, -4.72, -4.65], ["Mo", -12.65, -12.56, 3.19], ["Mo", -11.03, -10.96, 1.97], ["Mo", -9.49, -9.42, -0.01], ["Mo", -7.87, -7.82, -1.57], ["Mo", -6.29, -6.26, -3.12], ["Mo", -4.7, -4.73, -4.65], ["Mo", -11.07, -14.15, 4.69], ["Mo", -9.44, -12.58, 3.17], ["Mo", -7.91, -10.94, 1.61], ["Mo", -6.32, -9.39, -0.01], ["Mo", -4.73, -7.84, -1.57], ["Mo", -3.15, -6.28, -3.13], ["Mo", -1.57, -4.72, -4.7], ["Mo", -12.6, -3.27, -0.01], ["Mo", -7.86, -14.16, 4.68], ["Mo", -6.37, -12.55, 3.1], ["Mo", -4.77, -10.95, 1.55], ["Mo", -3.16, -9.4, 0.01], ["Mo", -1.6, -7.84, -1.57], ["Mo", -4.76, -14.09, 4.72], ["Mo", -3.17, -12.49, 3.17], ["Mo", -1.56, -10.96, 1.55], ["Mo", -0.01, -9.4, 0.02], ["Mo", -1.55, -14.1, 4.71], ["Mo", 0.05, -12.58, 3.1], ["Mo", 1.58, -10.98, 1.59], ["Mo", -14.19, -4.73, -1.58], ["Mo", -14.19, -7.84, 1.56], ["Mo", -12.6, -6.33, -0.01], ["Mo", -11.02, -4.74, -1.58], ["Mo", -12.66, -9.37, 3.18], ["Mo", -11.04, -7.82, 1.57], ["Mo", -9.46, -6.3, 0.0], ["Mo", -7.88, -4.71, -1.54], ["Mo", -6.31, -3.12, -3.02], ["Mo", -11.02, -10.96, 4.85], ["Mo", -9.45, -9.33, 3.17], ["Mo", -7.89, -7.81, 1.56], ["Mo", -6.31, -6.26, 0.0], ["Mo", -4.73, -4.71, -1.55], ["Mo", -3.15, -3.16, -3.12], ["Mo", -11.03, -14.15, 7.87], ["Mo", -9.45, -12.91, 6.27], ["Mo", -8.02, -10.93, 4.76], ["Mo", -6.36, -9.35, 3.09], ["Mo", -4.74, -7.82, 1.54], ["Mo", -3.17, -6.27, 0.0], ["Mo", -1.6, -4.71, -1.56], ["Mo", -7.83, -14.15, 7.87], ["Mo", -6.35, -12.58, 6.3], ["Mo", -5.16, -10.96, 4.71], ["Mo", -3.17, -9.44, 3.15], ["Mo", -1.59, -7.82, 1.55], ["Mo", -0.05, -6.26, 0.0], ["Mo", -3.18, -12.48, 6.22], ["Mo", -1.23, -11.02, 4.62], ["Mo", 0.04, -9.36, 3.08], ["Mo", 0.03, -12.56, 6.28], ["Mo", 1.69, -10.91, 4.73], ["Mo", -14.19, -4.73, 1.56], ["Mo", -12.65, -6.25, 3.12], ["Mo", -11.03, -4.73, 1.55], ["Mo", -9.45, -3.18, 0.01], ["Mo", -12.63, -9.35, 6.29], ["Mo", -11.13, -7.79, 4.66], ["Mo", -9.49, -6.23, 3.12], ["Mo", -7.87, -4.7, 1.58], ["Mo", -6.3, -3.11, 0.03], ["Mo", -10.95, -10.94, 7.83], ["Mo", -9.46, -8.97, 6.27], ["Mo", -7.86, -7.7, 4.69], ["Mo", -6.27, -6.23, 3.11], ["Mo", -4.73, -4.7, 1.56], ["Mo", -3.15, -3.14, 0.01], ["Mo", -1.57, -1.58, -1.56], ["Mo", -9.36, -12.57, 9.38], ["Mo", -7.9, -10.92, 7.8], ["Mo", -6.32, -9.32, 6.29], ["Mo", -4.72, -7.83, 4.65], ["Mo", -3.15, -6.26, 3.11], ["Mo", -1.62, -4.69, 1.56], ["Mo", -0.03, -3.12, 0.0], ["Mo", -1.6, -7.77, 4.64], ["Mo", -0.03, -6.23, 3.13], ["Mo", -12.6, -3.14, 3.12], ["Mo", -12.73, -6.22, 6.27], ["Mo", -11.1, -4.63, 4.66], ["Mo", -9.44, -3.12, 3.13], ["Mo", -7.86, -1.58, 1.57], ["Mo", -7.87, -4.69, 4.7], ["Mo", -6.28, -3.11, 3.13], ["Mo", -4.72, -1.58, 1.57], ["Mo", -17.27, -7.83, -7.84]]}, "run_times": ["relaxations with the learned potential PET-MAD, and not DFT, 5 runs (55 to 206 atoms): 23 to 41 s each on 4 vCPUs (AMD EPYC).", "PBEsol relaxation, in VASP, 8 runs (200 to 206 atoms): 456 to 6,284 s each on 32 vCPUs (AMD EPYC).", "r²SCAN single point with optical matrix elements, in VASP, 6 runs (200 to 206 atoms): 2,000 to 3,899 s each on 32 vCPUs (AMD EPYC, Intel Xeon).", "PBEsol single point with optical matrix elements, in VASP, 6 runs (200 to 206 atoms): 1,331 to 2,869 s each on 32 vCPUs (AMD EPYC, Intel Xeon).", "LDA single point with optical matrix elements, in VASP, 6 runs (200 to 206 atoms): 1,107 to 4,869 s each on 32 vCPUs (AMD EPYC)."]}